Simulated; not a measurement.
{"subject": "Segregation of Sc to the coincidence interface of Mo(001) with TiN(001)", "series": ["Guests at the coincidence interface of Mo(001) with TiN(001), in which the guest changes", "Sc at the interfaces of Mo (bcc), in which the other material or the faces that meet changes"], "method": "Plane-wave PAW r²SCAN, at a cutoff of 510 eV, with no spin–orbit coupling, zero-point energy or entropy. The periodic cell has 146 sites and one guest for every 0.79 nm² of the interface, 8.9 Å from its images. Its size is fixed, and its second interface, whose atoms are held, is 15.0 Å away across the Mo. The learned potential PET-MAD proposed forms at the interface from 28 starts. r²SCAN relaxed 7 of those forms, mostly the likeliest to be lowest. The perfect crystal, in a cell of 128 sites, was searched likewise. The starts had the guest both on sites and in holes, and an atom that it replaces goes to the perfect crystal. The interface has more symmetry than the whole cell, so some of the forms that were relaxed may be near copies. Only the lowest of any that match is listed. A guest beside a vacancy wasn't tried, and a large one may lie lower there. Nor was it tried on the sites of the TiN or inside that, where it may lie lower. Relaxations ran to 0.015 eV/Å, looser than the program's default, on 5 k-points with a Gaussian smearing of 0.25 eV. Each energy is a single point on 33 k-points, at a smearing of 0.15 eV, with a search for lower electronic states, extrapolated to no smearing. In those the program solves a few k-points and interpolates to the rest, which isn't its default, and the search's trials take a coarser mesh. The other cells' meshes are about as dense. The other methods are such single points on r²SCAN's lowest structures, scaled to their own volume of Mo: PBEsol (480 eV, lengths × 0.9932) and RPBE (480 eV, lengths × 1.008). Neighbours are an element's atoms up to 1.25 times as far as its nearest. A segregation energy is a form's energy less that of the guest's lowest form in the perfect crystal, so a negative one means that the interface binds it. Whether the guest would dissolve or precipitate isn't tested.", "known_errors": "In our tests on 6 cases at interfaces, twice the area moved the lowest segregation energy by 0.04 eV on average (8% of the mean size, and at most 0.11 eV), and the change in the work of separation by 0.07 eV on average (8% of the mean size, and at most 0.18 eV). Harder searches on other potentials found a form over 0.05 eV lower, in the bulk or at the interface, in none of 20 random cases, and on the faces in 4 of 20. None of those tests had a compound wire or SiO2. ", "lab_check": "Too few measurements could be compared to pass or fail our segregation energies at interfaces. Against the only one, a loosely measured enthalpy at Al's interface with Al₂O₃, r²SCAN bound the guest too weakly, by 57% of the measured size.", "clean_interface": {"method": "r²SCAN", "surface_cells_of_wire_and_partner": [8, 9], "angle_between_their_shortest_lattice_vectors_deg": 45.0, "wire_strain_percent": 0, "partner_principal_strains_percent": [-0.7, -0.7], "wire_thickness_A": 15.0, "partner_thickness_A": 8.7, "wire_atoms_in_a_full_layer": 8, "wire_atoms_added_at_the_interface": 2, "wires_outer_layers": [{"atoms": 10, "spacing_from_the_partners_first_layer_A": 2.23}], "pairs_across_the_interface": {"Mo-N": {"shortest_A": 2.03, "within_2.7_A": {"pairs_per_nm2": 11.3, "mean_A": 2.19}}, "Mo-Ti": {"shortest_A": 2.56, "within_3.77_A": {"pairs_per_nm2": 46.6, "mean_A": 3.04}}}, "work_of_separation_J_m2": 2.38, "parted_face": "The faces keep the interface's own arrangement or number of atoms, so they aren't both perfect.", "work_of_adhesion_against_a_perfect_face_J_m2": 2.26, "work_of_parting_one_layer_within_the_wire_J_m2": 4.89, "found_by": "learned potentials' searches over translations and the number of the wire's atoms, with the lowest forms relaxed in r²SCAN. The orientation and termination were chosen, and the interface was kept sharp."}, "in_the_perfect_crystal": [{"form": "in place of Mo", "r²SCAN": {"site_without_the_guest": {"neighbours": "14 Mo at a mean 2.91 Å", "Voronoi_volume_A3": 15.6}, "guest_to_neighbours_A": {"Mo": [2.78, 2.78, 2.78, 2.78, 2.78, 2.78, 2.78, 2.78, 3.15, 3.15, 3.15, 3.15, 3.15, 3.15]}, "guest_Voronoi_volume_A3": 16.3, "largest_move_of_the_host_A": 0.05, "guest_Bader_charge_e": 1.36, "guest_Hirshfeld_moment_muB": 0.0}, "PBEsol": {"guest_Hirshfeld_moment_muB": 0.0}, "RPBE": {"guest_Hirshfeld_moment_muB": 0.0}}], "at_the_interface": [{"form": "in place of Mo, 1.3 Å from the plane (the roomiest site)", "r²SCAN": {"site_without_the_guest": {"neighbours": "1 N at a mean 2.35 Å, 9 Mo at a mean 3.00 Å and 4 Ti at a mean 3.19 Å", "Voronoi_volume_A3": 17.7}, "guest_to_neighbours_A": {"N": [2.3], "Mo": [2.91, 2.92, 2.92, 2.92, 3.18, 3.18, 3.18, 3.18, 3.43, 3.45, 3.45, 3.45, 3.46], "Ti": [3.14, 3.14, 3.14, 3.14]}, "guest_Voronoi_volume_A3": 18.5, "largest_move_of_the_host_A": 0.12, "guest_Bader_charge_e": 1.53, "guest_Hirshfeld_moment_muB": 0.0, "segregation_energy_eV": -1.35}, "PBEsol": {"guest_Hirshfeld_moment_muB": 0.0}, "RPBE": {"guest_Hirshfeld_moment_muB": 0.0}}, {"form": "in place of Mo, 1.2 Å from the plane", "r²SCAN": {"site_without_the_guest": {"neighbours": "1 N at a mean 2.30 Å, 7 Mo at a mean 2.82 Å and 4 Ti at a mean 3.15 Å", "Voronoi_volume_A3": 16.3}, "guest_to_neighbours_A": {"N": [2.29], "Mo": [2.8, 2.8, 2.85, 2.86, 2.98, 3.24, 3.24, 3.46], "Ti": [2.86, 3.15, 3.16, 3.37]}, "guest_Voronoi_volume_A3": 18.1, "largest_move_of_the_host_A": 0.43, "guest_Bader_charge_e": 1.44, "guest_Hirshfeld_moment_muB": 0.0, "segregation_energy_eV": -0.72}}, {"form": "in place of Mo, 1.8 Å from the plane", "r²SCAN": {"site_without_the_guest": {"neighbours": "1 Ti at a mean 2.56 Å, 9 Mo at a mean 2.73 Å and 4 N at a mean 3.54 Å", "Voronoi_volume_A3": 15.3}, "guest_off_that_site_A": 0.5, "guest_to_neighbours_A": {"Ti": [2.7], "Mo": [2.8, 2.81, 2.82, 2.83, 2.97, 2.97, 2.98, 2.99, 3.17], "N": [3.05, 3.07, 3.1, 3.12]}, "guest_Voronoi_volume_A3": 17.8, "largest_move_of_the_host_A": 0.63, "guest_Bader_charge_e": 1.32, "guest_Hirshfeld_moment_muB": 0.0, "segregation_energy_eV": -0.17}}, {"form": "in place of Mo, 2.9 Å from the plane", "r²SCAN": {"site_without_the_guest": {"neighbours": "12 Mo at a mean 2.91 Å", "Voronoi_volume_A3": 16.5}, "guest_to_neighbours_A": {"Mo": [2.68, 2.72, 2.73, 2.76, 2.84, 2.84, 3.05, 3.11, 3.11, 3.15, 3.15, 3.27]}, "guest_Voronoi_volume_A3": 17.7, "largest_move_of_the_host_A": 0.12, "guest_Bader_charge_e": 1.35, "guest_Hirshfeld_moment_muB": 0.0, "segregation_energy_eV": 0.0}}, {"form": "in place of Mo, 0.8 Å from the plane (the tightest site)", "r²SCAN": {"site_without_the_guest": {"neighbours": "1 N at a mean 2.03 Å and 4 Mo at a mean 2.58 Å", "Voronoi_volume_A3": 15.1}, "guest_to_neighbours_A": {"N": [2.15], "Mo": [2.54, 2.69, 2.74, 2.75, 3.16, 3.16], "Ti": [2.9, 2.91, 3.12, 3.12]}, "guest_Voronoi_volume_A3": 16.5, "largest_move_of_the_host_A": 0.2, "guest_Bader_charge_e": 1.28, "guest_Hirshfeld_moment_muB": 0.0, "segregation_energy_eV": 0.13}}], "lowest_form": {"segregation_energy_eV": {"r²SCAN": -1.35, "PBEsol": -1.24, "RPBE": -1.28}, "agreement": "The methods agree on the sign. In r²SCAN, PBEsol and RPBE the interface binds the guest. They span 0.11 eV, or 8% of the largest."}, "cohesion": {"method": "The cell is parted between its two materials by 13 Å of vacuum, with a dipole correction, and relaxed. The change in the work of separation is the guest's energy on the faces less that in its lowest form at the interface (Rice and Wang's measure), so a positive one strengthens it and a negative one embrittles it. This is ideal brittle parting, with no plasticity, and it matters only as far as the guest gathers there. r²SCAN relaxed 5 of the potential's forms on the faces. Some places that would also draw an added Mo atom out of the perfect crystal aren't counted for an added guest. The two materials stay joined at the cell's second interface.", "lab_check": "This sort missed its lab check, of the sign of a guest's effect on adhesion. With the guest in the lowest form that counted on either face, r²SCAN (in some cases r²SCAN+rVV10) had the right sign in 12 of 13 cases where it lowers a measured adhesion, and in 6 of 11 where it raises one (3 of 11 before we found values on oxides' faces unsound, and stopped counting them). With the guest kept on the wire's face those were 9 of 13 and 9 of 11. Most of the measurements are loose, and a bare face can be far more reactive than a real one.", "with_the_guest_on_the_face_of_the_wire": {"form": "in place of Mo, 1.0 Å beneath the outermost plane of the face of Mo, though open to the vacuum", "r²SCAN": {"site_without_the_guest": {"neighbours": "6 Mo at a mean 2.76 Å"}, "guest_off_that_site_A": 0.47, "guest_to_neighbours_A": {"Mo": [2.89, 2.89, 2.94, 2.94, 3.2, 3.27, 3.27, 3.31, 3.39]}, "largest_move_of_the_host_A": 0.09, "guest_Bader_charge_e": 1.36, "guest_Hirshfeld_moment_muB": 0.0, "change_in_work_function_eV": -0.1, "segregation_energy_eV": -1.78}, "PBEsol": {"guest_Hirshfeld_moment_muB": 0.0}, "RPBE": {"guest_Hirshfeld_moment_muB": 0.0}, "change_in_work_of_separation_eV_per_guest": {"r²SCAN": -0.43, "PBEsol": -0.5, "RPBE": -0.35}, "at_this_coverage": {"r²SCAN": {"J_m2": -0.09, "percent_of_the_clean_work": -3.6}}, "agreement": "The methods agree on the sign. In r²SCAN, PBEsol and RPBE it lowers the work of separation of the interface. They span 0.15 eV, or 30% of the largest."}, "with_the_guest_on_the_face_of_the_other_material": {"form": "added, 2.0 Å beyond the outermost plane of the face of TiN", "r²SCAN": {"guest_to_neighbours_A": {"N": [2.02]}, "largest_move_of_the_host_A": 0.1, "guest_Bader_charge_e": 0.53, "guest_Hirshfeld_moment_muB": 0.74, "change_in_work_function_eV": 0.22, "segregation_energy_eV": 1.59}, "PBEsol": {"guest_Hirshfeld_moment_muB": 0.47}, "RPBE": {"guest_Hirshfeld_moment_muB": 0.62}, "change_in_work_of_separation_eV_per_guest": {"r²SCAN": 2.94, "PBEsol": 3.04, "RPBE": 3.01}, "at_this_coverage": {"r²SCAN": {"J_m2": 0.59, "percent_of_the_clean_work": 24.9}}, "agreement": "The methods agree on the sign. In r²SCAN, PBEsol and RPBE it raises the work of this parting, which isn't the easiest. They span 0.10 eV, or 3% of the largest."}}, "structure": {"about": "The lowest form at the interface, relaxed in r²SCAN, in Å, from the guest outwards. The interface is normal to z.", "cell": [[6.301, 6.301, 0.0], [-6.301, 6.301, 0.0], [-0.391, -0.391, 23.641]], "atoms": "Sc 0.00 0.00 0.00; N -0.01 0.00 2.30; Mo -1.52 -1.52 -1.97; Mo -1.52 1.52 -1.97; Mo 1.52 -1.52 -1.97; Mo 1.52 1.52 -1.97; Ti 0.00 2.06 2.38; Ti 0.00 -2.06 2.37; Ti 2.06 0.00 2.38; Ti -2.06 0.00 2.37; Mo 2.23 -2.24 0.36; Mo 2.23 2.24 0.36; Mo -2.24 -2.24 0.37; Mo -2.24 2.23 0.36; Mo 0.00 0.00 -3.43; Mo 0.00 -3.45 -0.06; Mo 3.45 0.00 -0.05; Mo -3.45 0.00 -0.05; Mo 0.00 3.46 -0.05; N 2.11 -2.11 2.39; N -2.11 2.11 2.38; N 2.11 2.11 2.39; N -2.11 -2.11 2.40; Ti 0.00 0.00 4.49; Mo 0.00 -3.19 -3.37; Mo -3.19 0.00 -3.37; Mo 0.00 3.19 -3.37; Mo 3.19 0.00 -3.37; N 4.18 0.00 2.18; N 0.00 4.18 2.18; N -4.18 0.00 2.20; N 0.00 -4.18 2.20; N 2.11 0.00 4.45; N 0.00 2.11 4.45; N -2.11 0.00 4.47; N 0.00 -2.11 4.47; Mo 4.66 1.64 -1.75; Mo 1.64 4.66 -1.76; Mo -4.66 1.64 -1.76; Mo 4.66 -1.63 -1.75; Ti 4.27 -2.03 2.36; Ti -2.03 -4.27 2.37; Ti -4.27 -2.03 2.37; Ti -4.27 2.03 2.37; Ti -2.10 2.10 4.41; Ti 2.10 -2.10 4.41; Ti 2.10 2.10 4.43; Ti -2.10 -2.10 4.43; Mo -1.58 -1.58 -4.98; Mo -1.58 1.58 -4.99; Mo 1.58 -1.58 -5.00; Mo 1.58 1.58 -5.00; Mo -3.15 3.15 -3.35; Mo 3.15 3.15 -3.36; Ti 0.00 4.23 4.42; Ti 4.23 0.00 4.42; Ti 0.00 -4.23 4.44; Ti -4.23 0.00 4.44; Mo 0.01 6.31 -0.64; N 4.20 -2.10 4.41; N -2.10 -4.20 4.44; N -4.20 -2.10 4.44; N 2.10 -4.20 4.44; Mo 0.00 0.00 -6.53; N 0.00 0.00 6.56; Ti -6.30 0.00 1.99; Ti 2.12 -0.02 6.56; Ti -0.02 2.12 6.57; Ti -0.02 -2.10 6.62; Ti -2.11 -0.02 6.62; Mo 1.57 -4.73 -4.94; Mo 4.73 1.58 -4.94; Mo 1.58 4.73 -4.95; Mo 4.72 -1.58 -4.95; Mo 6.30 0.00 -3.41; N 2.10 2.10 6.55; N 2.09 -2.10 6.57; N -2.10 2.09 6.57; N -2.10 -2.10 6.59; Mo 0.00 -3.16 -6.51; Mo -3.16 0.00 -6.51; Mo 3.16 0.00 -6.52; Mo 0.00 3.16 -6.52; N 0.00 -6.30 4.39; N 4.20 0.01 6.55; N 0.01 4.20 6.55; N 0.00 -4.20 6.55; N -4.20 0.00 6.55; Mo 3.15 3.15 -6.51; Mo 3.15 -3.15 -6.51; Ti 2.12 -4.18 6.55; Ti 4.19 -2.11 6.55; Ti -2.10 -4.17 6.57; Ti -4.18 -2.10 6.57; Mo -1.58 -1.58 -8.08; Mo -1.58 1.58 -8.12; Mo 1.58 -1.58 -8.12; Mo 1.58 1.58 -8.13; Ti 0.07 0.07 8.59; N 2.14 -0.01 8.72; N -0.01 2.14 8.72; Mo 6.30 0.00 -6.52; N -0.03 -2.11 8.83; N -2.11 -0.03 8.83; Ti 2.06 2.06 8.62; Ti -0.01 -6.31 6.57; Ti 2.05 -2.09 8.72; Ti -2.09 2.05 8.72; Ti -2.09 -2.09 8.72; Mo 1.57 -4.73 -8.11; Mo 4.72 1.57 -8.12; Mo 1.57 4.72 -8.12; Mo 4.73 -1.58 -8.14; Ti 4.21 0.02 8.63; Ti 0.02 4.21 8.63; Ti 0.05 -4.26 8.62; Ti -4.26 0.05 8.62; Mo 0.01 0.01 -9.65; N 4.21 -2.09 8.52; N 2.13 -4.17 8.70; N -2.13 -4.18 8.72; N -4.18 -2.12 8.72; Mo -3.17 0.01 -9.65; Mo 0.01 -3.17 -9.65; Mo 3.16 0.00 -9.67; Mo 0.00 3.16 -9.67; Mo 3.14 3.14 -9.66; Mo 3.16 -3.14 -9.66; N -0.02 -6.32 8.72; Mo -0.58 -0.58 10.95; Mo 2.65 -0.35 10.86; Mo -0.35 2.65 10.86; Mo -1.58 -1.58 -11.11; Mo -0.50 -3.31 10.92; Mo -3.32 -0.50 10.92; Mo -1.58 1.60 -11.26; Mo 1.60 -1.57 -11.26; Mo 1.57 1.58 -11.29; Mo 6.29 -0.01 -9.67; Mo 2.92 2.92 10.87; Mo 2.65 -3.65 10.86; Mo -4.74 1.57 -11.28; Mo 4.73 1.56 -11.29; Mo 1.56 4.73 -11.29; Mo 4.72 -1.58 -11.33; Mo 5.97 -0.33 10.87"}, "run_times": ["relaxations with the learned potential PET-MAD, which propose the guest's sites, 3 runs (128 to 146 atoms): 83 to 205 s each on 16 vCPUs (AMD EPYC).", "r²SCAN relaxation, 14 runs (128 to 146 atoms): 151 to 3,996 s each on 8 vCPUs (AMD EPYC, AMD EPYC 9755, Intel Xeon).", "r²SCAN single point, with a search for lower electronic states, in the DFT code, 3 runs (128 to 146 atoms): 35 to 78 s each on one H200.", "r²SCAN single point, with a search for lower electronic states, in the DFT code, 8 runs (128 to 146 atoms): 511 to 2,855 s each on 16 vCPUs (AMD EPYC, Intel Xeon).", "PBEsol stresses of the perfect crystal, for its lattice, in the DFT code (1 atoms): 5 s on 16 vCPUs (AMD EPYC).", "PBEsol single point, with a search for lower electronic states, in the DFT code, 3 runs (128 to 146 atoms): 269 to 732 s each on 16 vCPUs (AMD EPYC, Intel Xeon).", "RPBE stresses of the perfect crystal, for its lattice, in the DFT code (1 atoms): 4 s on 16 vCPUs (AMD EPYC).", "RPBE single point, with a search for lower electronic states, in the DFT code, 3 runs (128 to 146 atoms): 164 to 1,131 s each on 16 vCPUs (AMD EPYC, Intel Xeon).", "PBEsol single point, with a search for lower electronic states, in the DFT code, 5 runs (146 to 147 atoms): 28 to 50 s each on one H100.", "RPBE single point, with a search for lower electronic states, in the DFT code, 2 runs (146 atoms): 24 to 34 s each on one H200.", "r²SCAN relaxation (146 atoms): 21 s on one H200.", "r²SCAN relaxation, 5 runs (146 to 147 atoms): 409 to 1,391 s each on 16 vCPUs (AMD EPYC, Intel Xeon, Intel Xeon 6975P-C).", "r²SCAN relaxation, 2 runs (146 to 147 atoms): 26 to 37 s each on one H100.", "r²SCAN single point, with a search for lower electronic states, in the DFT code, 4 runs (146 to 147 atoms): 79 to 185 s each on one H100.", "RPBE single point, with a search for lower electronic states, in the DFT code, 3 runs (146 to 147 atoms): 36 to 41 s each on one H100."]}